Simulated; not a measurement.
{"formula": "Mg2Pt3Al", "space_group": "P-3m1", "property": "Bader charges", "method": {"name": "r²SCAN, with Bader's analysis of the density", "program": "our DFT code", "known_error": "In our tests on over 100 crystals, our DFT code's and VASP's mean charges of an element differed by 0.01 e in the median, and by about 0.3 e at most, in perchlorates, where our DFT code's match a calculation with all the electrons."}, "notes": ["Sites are numbered by element in the order of the structure's list, and are given only where an element's atoms differ by 0.05 e or more.", "A Bader charge is not an oxidation state: in a salt it's usually smaller, and in an alloy it also counts how the atoms share the space.", "Our own script averages the atoms' charges, and gives any maximum of the density on a bond between two like atoms of a non-metal or metalloid to those atoms.", "Electrons between the atoms, as in an electride, count as an atom's unless the density has a maximum there.", "The values leave out spin–orbit coupling."], "structure": {"cell": {"a": 4.395, "c": 5.39}, "sites": [["Mg", "2d", "1/3", "2/3", 0.1597], ["Pt", "1a", 0, 0, 0], ["Pt", "2d", "1/3", "2/3", 0.652], ["Al", "1b", 0, 0, 0.5]], "relaxed_in": "r²SCAN", "starting_structure": "a calculated one from the Alexandria database"}, "values": {"mean_charges_e": {"Mg": 1.64, "Pt": -1.78, "Al": 2.08}, "charges_of_unlike_sites_e": {"Pt1": -1.82, "Pt2": -1.77}, "mean_basin_volumes_Å3": {"Mg": 4.9, "Pt": 24.9, "Al": 5.5}}, "ground_state": {"method": "r²SCAN", "program": "our DFT code", "energy_above_hull_meV_per_atom": 43, "magnetic_order": "none"}, "notes_on_the_results": {"notes": ["The remaining notes are on the crystal's structure and ground state.", "The crystal lies 43 meV per atom above another structure of this formula, one from Alexandria in space group Cmmm."]}, "run_times": {"this_property": ["Our DFT code, r²SCAN single point with Bader charges (6 atoms, 972 k-points): 22 s on 4 vCPUs (Intel Xeon)."]}}